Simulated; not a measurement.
{"formula": "Pb3P4O13", "space_group": "P-1", "property": "elastic stiffness", "method": {"name": "r²SCAN, from the stresses under strains of about 1% with the atoms relaxed, at 0 K", "program": "dft", "known_error": "In our tests of r²SCAN on semiconductors and insulators without moments, the bulk modulus was typically 6% from the measured one (167 crystals), and the shear modulus 4%, mostly too high (57)."}, "notes": ["The constants are the independent ones, in Voigt's notation, with x along a and y in the plane of a and b.", "The first three moduli are a polycrystal's, as Hill's means of Reuss's and Voigt's bounds, and they give the sound speeds and the Debye temperature. The hydrostatic bulk modulus is a single crystal's, in the limit of zero pressure. The minimum conductivity is Cahill's estimate of what vibrations alone would carry in the same solid fully disordered, at high temperature, and isn't the crystal's.", "An elastically stable crystal can still have unstable vibrations.", "The values leave out spin–orbit coupling.", "The remaining notes are on the crystal's structure and ground state.", "The gap in r²SCAN is typically 20 to 30% too narrow, by our tests.", "With spin–orbit coupling a gap in r²SCAN is usually too narrow, so it needn't be nearer the real one than the gap without."], "caution": "The crystal's structure or ground state is in some doubt; see the notes after the results.", "structure": {"cell": {"a": 7.371, "b": 7.857, "c": 10.224, "alpha": 102.07, "beta": 104.26, "gamma": 94.49}, "sites": [["Pb", "2i", 0.1933, 0.2307, 0.1495], ["Pb", "2i", 0.2542, 0.0218, 0.7707], ["Pb", "2i", 0.2934, 0.7729, 0.384], ["P", "2i", 0.1377, 0.4594, 0.8622], ["P", "2i", 0.1673, 0.1968, 0.4908], ["P", "2i", 0.3142, 0.8055, 0.0326], ["P", "2i", 0.3617, 0.5351, 0.6636], ["O", "2i", 0.0386, 0.1754, 0.582], ["O", "2i", 0.0374, 0.4849, 0.2182], ["O", "2i", 0.0745, 0.1483, 0.3353], ["O", "2i", 0.1165, 0.2832, 0.8952], ["O", "2i", 0.1574, 0.8872, 0.9465], ["O", "2i", 0.2279, 0.5982, 0.0054], ["O", "2i", 0.2353, 0.4083, 0.5239], ["O", "2i", 0.3001, 0.4632, 0.7841], ["O", "2i", 0.321, 0.7167, 0.6583], ["O", "2i", 0.3467, 0.1112, 0.5291], ["O", "2i", 0.3448, 0.8792, 0.1875], ["O", "2i", 0.4349, 0.4938, 0.3155], ["O", "2i", 0.4934, 0.8103, 0.9877]], "relaxed_in": "r²SCAN", "starting_structure": "a measured one from the Crystallography Open Database"}, "values": {"bulk_modulus_GPa": 58.7, "shear_modulus_GPa": 26.5, "young_modulus_GPa": 69.2, "poisson_ratio": 0.3, "elastically_stable": true, "elastic_constants_GPa": {"C11": 101, "C12": 37.8, "C13": 41.9, "C22": 87.3, "C23": 43.1, "C33": 103, "C44": 31.3, "C55": 30.3, "C66": 25.8, "C14": 8.7, "C15": 9.3, "C16": 2.1, "C24": 12.2, "C25": -0.2, "C26": -8.2, "C34": -4.4, "C35": -1.3, "C36": 8.8, "C45": 7.7, "C46": -5.3, "C56": 4.9}, "density_g_per_cm3": 5.7, "hydrostatic_bulk_modulus_GPa": 57.7, "bulk_modulus_bounds_GPa": [57.7, 59.6], "shear_modulus_bounds_GPa": [24.4, 28.7], "universal_anisotropy_index": 0.92, "bulk_over_shear_modulus": 2.21, "young_moduli_along_x_y_z_GPa": [74.3, 55.8, 66.4], "linear_compressibilities_along_x_y_z_per_TPa": [5.8, 7.44, 4.1], "longitudinal_sound_speed_km_per_s": 4.06, "transverse_sound_speed_km_per_s": 2.16, "mean_sound_speed_km_per_s": 2.41, "debye_temperature_K": 299, "minimum_lattice_thermal_conductivity_W_per_m_K": 0.81}, "ground_state": {"method": "r²SCAN", "program": "dft", "energy_above_hull_meV_per_atom": 0, "magnetic_order": "none"}, "notes_on_the_results": {"notes": ["The remaining notes are on the crystal's structure and ground state.", "The ground state's band edges weren't searched for again with spin–orbit coupling, so its gap with that may be too wide."]}, "run_times": {"this_property": ["r²SCAN relaxation in a fixed cell for the elastic constants, 13 runs (40 atoms, 40 k-points): from 12 s (1 step) to 3.3 min (9 steps) on 16 vCPUs, summing to 18 min."]}}